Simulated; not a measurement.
{"formula": "WFe2B", "space_group": "Cmcm", "property": "magnetic moments under pressure", "method": {"name": "r²SCAN, from cells of slightly less and more volume with the shape and atoms relaxed, at 0 K", "program": "dft", "known_error": "In our tests of r²SCAN on three strongly magnetic metals, the net moment's fall with pressure was within 12% of the measured one in two of them, but three times too small in YFe₂, and in 29 crystals whose d ln m/d ln V was 1 or more, another meta-GGA found no magnetic order in half, and typically differed by a factor of two in the rest."}, "notes": ["The values leave out spin–orbit coupling.", "The remaining notes are on the crystal's structure and ground state.", "r²SCAN puts the magnetic metals Cr, Fe and Co too low in energy beside many of their compounds, so one that has been made can seem unstable, most of all where that element is among its competing phases.", "r²SCAN can give a metal moments that are too large, or that the real one lacks, and can choose the wrong order."], "values": {"log_moment_slope_with_log_volume": 1.85, "hydrostatic_bulk_modulus_GPa": 256}, "structure": {"cell": {"a": 3.014, "b": 8.503, "c": 6.641}, "sites": [["W", "4c", 0, 0.0573, 0.25], ["Fe", "8f", 0, 0.3533, 0.053], ["B", "4c", 0, 0.7691, 0.25]], "relaxed_in": "r²SCAN", "starting_structure": "a calculated one from the Alexandria database"}, "ground_state": {"method": "r²SCAN", "program": "dft", "energy_above_hull_meV_per_atom": 61, "magnetic_order": "antiferromagnetic"}, "notes_on_the_results": {"notes": ["With 2% less and more volume (steps of 0.02 in ln V), and the shape and atoms relaxed, in the same magnetic order, the pressure changes by +5.38 and −4.88 GPa, which is a bulk modulus of 256 GPa. Each 1% of volume changes a by 0.27%, b by 0.29% and c by 0.44%.", "The integral of the spin density's size, which is 1.17 μB per atom, changes by −3.70% when squeezed and by +3.70% when stretched, so d ln m/d ln V is 1.85."]}, "run_times": {"this_property": ["r²SCAN relaxation in a fixed cell, 6 runs (16 atoms, 540 k-points, spin-polarised): from 19 s (1 step) to 34 s (4 steps) on 16 vCPUs (AMD EPYC), summing to 2.8 min."]}}